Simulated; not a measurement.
{"formula": "KAlAs2O7", "space_group": "P-1", "property": "electronic permittivity and Born charges", "method": {"name": "HSE06 perturbation theory, with the ions held, on the structure from r²SCAN", "program": "dft", "known_error": "In our tests of HSE06 on 19 crystals without moments, the electronic permittivity was typically 2% from the measured one, and at worst 35% too low."}, "notes": ["The indices and the reflectance, at normal incidence, hold well below the gap and above the vibrations, and the polarisability is by Clausius and Mossotti's relation. A single permittivity is a mean over directions, and the single index and the reflectance follow from the mean electronic permittivity. The principal indices are listed lowest first, and the birefringence is their spread.", "Tensors have x along a and y in the plane of a and b, and a Born tensor is that of the atom at its site's listed position, with a row for each direction of the field. An element's sites are numbered in the structure's order.", "The structure's stability wasn't tested in HSE06.", "The remaining notes are on the crystal's structure and ground state.", "The gap in r²SCAN is typically 20 to 30% too narrow, by our tests."], "structure": {"cell": {"a": 6.21, "b": 6.3, "c": 8.142, "alpha": 96.43, "beta": 104.74, "gamma": 102.87}, "sites": [["K", "1a", 0, 0, 0], ["K", "1b", 0, 0, 0.5], ["Al", "2i", 0.3763, 0.692, 0.2259], ["As", "2i", 0.173, 0.4678, 0.8109], ["As", "2i", 0.4872, 0.2459, 0.3357], ["O", "2i", 0.0955, 0.6909, 0.2775], ["O", "2i", 0.2153, 0.6503, 0.9865], ["O", "2i", 0.2235, 0.6282, 0.6512], ["O", "2i", 0.3191, 0.3825, 0.2198], ["O", "2i", 0.3371, 0.2898, 0.8212], ["O", "2i", 0.4216, 0.9947, 0.2203], ["O", "2i", 0.4564, 0.2468, 0.5328]], "relaxed_in": "r²SCAN", "starting_structure": "a measured one from the Crystallography Open Database"}, "values": {"electronic_permittivity": 2.69, "refractive_index": 1.64, "principal_refractive_indices": [1.613, 1.652, 1.66], "birefringence": 0.047, "reflectance_below_the_gap": 0.059, "electronic_polarisability_Å3_per_formula_unit": 12.7, "electronic_permittivity_tensor": [[2.68, 0.05, -0.06], [0.05, 2.7, 0.03], [-0.06, 0.03, 2.7]], "born_charges_e": [{"site": "K1", "mean": 1.24, "tensor": [[1.24, 0, 0.13], [-0.01, 1.34, -0.04], [0.13, 0.06, 1.12]]}, {"site": "K2", "mean": 1.24, "tensor": [[1.28, 0.05, 0.05], [0, 1.29, 0.22], [-0.05, 0.1, 1.14]]}, {"site": "Al", "mean": 3.45, "tensor": [[3.39, -0.31, -0.43], [-0.12, 3.37, 0.08], [0.43, 0.02, 3.59]]}, {"site": "As1", "mean": 3.4, "tensor": [[3.72, 0.49, -0.42], [0.19, 3.06, -0.35], [-0.29, 0.1, 3.4]]}, {"site": "As2", "mean": 3.41, "tensor": [[3.07, 0.13, 0.07], [0.36, 3.87, 0.24], [-0.47, -0.19, 3.29]]}, {"site": "O1", "mean": -1.67, "tensor": [[-2.38, -0.37, -0.05], [-0.38, -1.31, -0.17], [-0.18, -0.19, -1.32]]}, {"site": "O2", "mean": -1.63, "tensor": [[-1.3, 0.13, 0.17], [0.12, -1.19, -0.22], [0.04, -0.35, -2.4]]}, {"site": "O3", "mean": -1.7, "tensor": [[-1.93, -0.76, 0.39], [-0.77, -1.82, 0.57], [0.39, 0.56, -1.34]]}, {"site": "O4", "mean": -1.56, "tensor": [[-1.42, 0.4, -0.22], [0.21, -1.91, 0.2], [-0.24, 0.25, -1.34]]}, {"site": "O5", "mean": -1.57, "tensor": [[-2.12, 0.22, 0.21], [0.34, -1.34, -0.02], [0.16, -0.03, -1.25]]}, {"site": "O6", "mean": -1.72, "tensor": [[-1.11, 0.07, 0.01], [0.12, -2.75, -0.43], [-0.04, -0.34, -1.29]]}, {"site": "O7", "mean": -1.65, "tensor": [[-1.17, -0.02, 0.18], [-0.06, -1.3, 0], [0.16, 0.08, -2.47]]}]}, "ground_state": {"method": "r²SCAN", "program": "dft", "energy_above_hull_meV_per_atom": 0, "magnetic_order": "none"}, "run_times": {"this_property": ["HSE06 single point (22 atoms, 12 k-points): 15 s on 16 vCPUs (Intel Xeon).", "HSE06 DFPT permittivity and Born charges with their ground state (22 atoms, 12 k-points, further k-points of its own for the field's response): 1.7 min on 16 vCPUs (Intel Xeon).", "Together these used 32 vCPU-minutes."]}}